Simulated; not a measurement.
{"formula": "La3Co2Si3", "space_group": "P2_1/m", "property": "magnetic moments under pressure", "method": {"name": "r²SCAN, from cells of slightly less and more volume with the shape and atoms relaxed, at 0 K", "program": "dft", "known_error": "In our tests of r²SCAN on three strongly magnetic metals, the net moment's fall with pressure was within 12% of the measured one in two of them, but three times too small in YFe₂, and in 29 crystals whose d ln m/d ln V was 1 or more, another meta-GGA found no magnetic order in half, and typically differed by a factor of two in the rest."}, "notes": ["The remaining notes are on the crystal's structure and ground state.", "r²SCAN puts the magnetic metals Cr, Fe and Co too low in energy beside many of their compounds, so one that has been made can seem unstable, most of all where that element is among its competing phases.", "r²SCAN can give a metal moments that are too large, or that the real one lacks, and can choose the wrong order."], "caution": "The crystal's structure or ground state is in some doubt; see the notes after the results.", "values": {"log_moment_slope_with_log_volume": 3.44, "hydrostatic_bulk_modulus_GPa": 53.3}, "structure": {"cell": {"a": 4.129, "b": 14.243, "c": 6.072, "beta": 106.84}, "sites": [["La", "2e", 0.0988, 0.25, 0.2723], ["La", "4f", 0.4072, 0.1052, 0.8549], ["Co", "4f", 0.3328, 0.5963, 0.5383], ["Si", "2e", 0.7862, 0.25, 0.6522], ["Si", "4f", 0.1225, 0.04, 0.3389]], "relaxed_in": "r²SCAN", "starting_structure": "a guess, made by putting other elements into another crystal's structure, and relaxing or resizing it with learned potentials"}, "ground_state": {"method": "r²SCAN", "program": "dft", "energy_above_hull_meV_per_atom": 106, "magnetic_order": "antiferromagnetic"}, "notes_on_the_results": {"notes": ["With 2% less and more volume (steps of 0.02 in ln V), and the shape and atoms relaxed, in the same magnetic order, the pressure changes by +1.11 and −1.02 GPa, which is a bulk modulus of 53.3 GPa. Each 1% of volume changes a by 0.21%, b by 0.22% and c by 0.58%, and the angles too.", "The integral of the spin density's size, which is 0.38 μB per atom, changes by −7.57% when squeezed and by +6.18% when stretched, so d ln m/d ln V is 3.44.", "The remaining notes are on the crystal's structure and ground state.", "The crystal's relaxation began in space group Cmcm with 16 atoms in the primitive cell, and didn't keep that symmetry.", "Against the structure on which the magnetic orders were first compared, the lowest one's relaxation strains the crystal by up to 2.7% and shifts atoms by up to 0.26 Å."]}, "run_times": {"this_property": ["r²SCAN relaxation in a fixed cell, 7 runs (32 atoms, 144 k-points, spin-polarised): from 2.5 min (2 steps) to 3.7 min (5 steps) on 16 vCPUs (AMD EPYC), summing to 23 min."]}}